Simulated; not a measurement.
{"formula": "CaGa2P2", "space_group": "P6_3/mmc", "property": "self-trapping of a carrier as a small polaron", "of": {"carrier": "electron"}, "method": {"name": "r²SCAN supercell at one k-point, searched from several distortions in PBEsol, with the carrier's self-interaction avoided by taking its energy from an orbital of the distorted, neutral cell and its forces from a run with a twentieth of it", "program": "VASP 6.6.1, with our DFT code for the permittivities", "known_error": "In 34 cases in oxides and halides, of which only three were free holes, it agreed with measurement on whether a carrier traps itself."}, "notes": ["A starting distortion around a single atom was calculated for Ca and Ga, and for no other element."], "caution": "The crystal's structure or ground state is in some doubt; see the notes after the results.", "structure": {"cell": {"a": 3.84, "c": 16.398}, "sites": [["Ca", "2a", 0, 0, 0], ["Ga", "4f", "1/3", "2/3", 0.1754], ["P", "4f", "1/3", "2/3", 0.6155]], "relaxed_in": "r²SCAN", "starting_structure": "a calculated one from the Materials Project"}, "values": {"trapping_energy_eV": 0.0}, "ground_state": {"method": "r²SCAN", "program": "our DFT code", "energy_above_hull_meV_per_atom": 0, "magnetic_order": "none"}, "notes_on_the_results": {"notes": ["The supercell has 70 atoms, and its images lie 10.2 Å apart. In that cell, at one mean-value k-point, away from Γ, VASP relaxed three starting distortions with PBEsol, in which none bound the electron, and then the likeliest of them with r²SCAN. In r²SCAN, at that k-point, the undistorted cell's lowest empty orbital is 42% on Ca, 36% on Ga and 22% on P, counting only what lies within spheres about the atoms, which would miss much of it if it is s-like.", "No self-trapped electron was found. From the likeliest starting structure it spread too far to count as localised in both functionals, even when the forces that it exerts on the atoms were artificially increased. So the trapping energy is given as 0. A large polaron, wider than the cell, isn't ruled out.", "The remaining notes are on the crystal's structure and ground state.", "In r²SCAN, a gap as narrow as this crystal's is often half the real one, or less."]}, "run_times": {"this_property": ["Our DFT code, r²SCAN single point (10 atoms, 72 k-points): 7 s on 4 vCPUs (Intel Xeon Platinum 8488C).", "Our DFT code, r²SCAN DFPT Γ-point phonons, permittivity and Born charges with their ground state (10 atoms, 128 k-points, 784-point k-mesh for the density and further k-points of its own for the field's response): 45 s on 16 vCPUs (AMD EPYC)."]}}